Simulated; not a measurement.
{"formula": "Sr2Pd6ZnB", "space_group": "R-3m", "property": "plasma frequency and Fermi velocity", "method": {"name": "r²SCAN", "program": "The DFT code and BoltzTraP2 26.3.1", "known_error": "In our tests on 28 metals, its plasma frequencies missed the measured ones by 13% in the median and were mostly too high, most of all in the magnets Fe and FeSn, at 1.7 and 2.6 times the measured."}, "notes": ["BoltzTraP2 interpolated the bands from 366 irreducible k-points. The sums over the Fermi surface are at 300 K, without spin–orbit coupling. The plasma frequency is Drude's, unscreened. All electrons are taken to have one mean free path λ, which isn't calculated. Correlations that make electrons heavier are left out."], "structure": {"cell": {"a": 5.835, "c": 18.835}, "sites": [["Sr", "6c", 0, 0, 0.2789], ["Pd", "18h", 0.1593, 0.8407, 0.1068], ["Zn", "3a", 0, 0, 0], ["B", "3b", 0, 0, 0.5]], "relaxed_in": "r²SCAN", "starting_structure": "a calculated one from the Alexandria database"}, "values": {"plasma_frequency_eV": 3.54, "rms_fermi_velocity_1e5_m_per_s": 5.57, "resistivity_times_mean_free_path_1e-16_ohm_m2": 23.1, "lowest_plasma_frequency_eV": 3.42, "highest_plasma_frequency_eV": 3.77, "resistivity_times_mean_free_path_along_best_axis_1e-16_ohm_m2": 19.6, "resistivity_times_mean_free_path_along_worst_axis_1e-16_ohm_m2": 25.3}, "ground_state": {"method": "r²SCAN", "program": "dft", "energy_above_hull_meV_per_atom": 33, "magnetic_order": "none"}, "notes_on_the_results": {"notes": ["The plasma frequency is 3.42 eV in the ab plane and 3.77 along c, with a root mean square of 3.54. On their own k-mesh, these sums have 0.29 states per eV and atom at the Fermi level.", "The resistivity times λ is 25.3 × 10⁻¹⁶ Ω m² in the ab plane and 19.6 along c, with a harmonic mean of 23.1."]}, "run_times": {"this_property": ["r²SCAN single point with band energies (10 atoms, 245 k-points, bands at 55 k-points): 22 s on 4 vCPUs (AMD EPYC).", "r²SCAN single point with band energies, 4 runs (10 atoms, 245 k-points): from 13 s (bands at 146 k-points) to 22 s (bands at 320 k-points) on 16 vCPUs (AMD EPYC), summing to 74 s.", "BoltzTraP2, band interpolation and Boltzmann transport, 3 runs (10 atoms, 3 bands): from 3 s (55 irreducible k-points) to 4 s (366 irreducible k-points) on 4 vCPUs (Intel Xeon), summing to 11 s.", "Together these used 22 vCPU-minutes."]}}